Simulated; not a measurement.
{"formula": "Er2S3", "space_group": "P2_1/m", "property": "an insulator's band gap by Slater's half-occupation idea, a semilocal stand-in for GW", "method": {"name": "the DFT-1/2 method, starting from the crystal as relaxed in r²SCAN", "program": "VASP 6.6.1; Quantum ESPRESSO 7.5 for the free atoms' tabulated potentials", "run_in": "PBEsol-1/2", "in_general": "Ferreira, Marques and Teles's method (2008) adds to PBEsol the change in an atom's potential on losing half an electron, cut off to give the widest gap. It is self-consistent, without spin–orbit coupling. Against Tran and Blaha's measured gaps (2017), ours average 0.3 eV too wide for 32 semiconductors (at worst 1.0), and too narrow for five wide-gap oxides (0.5), seven wide-gap halides (1.0), and copper(I) oxide and halides (0.9). Quantum ESPRESSO's atomic code gives that change in the potential, and VASP the levels. Our own scripts trim the change, add it to the PAW data, choose the shells and radii, and find the band edges.", "caveats": ["Its base functional and its rule for d shells were kept here partly because the alternatives overshot measured gaps further, and this crystal may have been among those compared.", "Our PAW files hold the 4f electrons of Er in the core, as those of a trivalent ion, so its 4f moments and levels are left out unless a method treats that shell by name."]}, "values": {"band_gap_in_PBEsol-1/2_in_eV": 2.83, "excess_of_the_least_direct_gap_over_the_band_gap_in_PBEsol-1/2_in_eV": 0}, "structure": {"cell": {"a": 10.077, "b": 3.975, "c": 17.489, "beta": 98.64}, "sites": [["Er", "2e", 0.0131, 0.25, 0.1006], ["Er", "2e", 0.3112, 0.25, 0.4797], ["Er", "2e", 0.3124, 0.25, 0.7793], ["Er", "2e", 0.3758, 0.25, 0.0701], ["Er", "2e", 0.6699, 0.25, 0.7183], ["Er", "2e", 0.9515, 0.25, 0.3852], ["S", "2e", 0.1328, 0.25, 0.969], ["S", "2e", 0.1815, 0.25, 0.3187], ["S", "2e", 0.2309, 0.25, 0.6273], ["S", "2e", 0.4477, 0.25, 0.9247], ["S", "2e", 0.4928, 0.25, 0.2322], ["S", "2e", 0.5485, 0.25, 0.5759], ["S", "2e", 0.7898, 0.25, 0.8681], ["S", "2e", 0.8624, 0.25, 0.2174], ["S", "2e", 0.8844, 0.25, 0.5323]], "relaxed_in": "r²SCAN", "starting_structure": "a measured one from the Crystallography Open Database"}, "notes_on_the_results": {"notes": ["Band gap in PBEsol-1/2, by VASP, on the structure that r²SCAN gave: 2.83 eV, direct, at Γ.", "In plain PBEsol, the valence top's projection on the atoms' orbitals is 84% S p and 10% Er p. Half an electron was taken from S 3p.", "The radius was scanned on a coarser k-mesh, where plain PBEsol gives a gap of 1.33 eV. With S 3p's potential cut off at 1.57, 1.83 and 2.14 Å, the gap is 2.63, 2.83 and 2.67 eV, so 1.85 Å was taken, at the peak of a curve through those.", "With the correction, the projection is 86% S p at the valence top, and 77% Er d and 10% S d at the conduction bottom.", "Band gap in r²SCAN itself, by our DFT code in the ground state: 1.81 eV, direct, at Γ."]}, "run_times": {"this_calculation": ["VASP, PBEsol-1/2 ground state and band-edge search, with the coarser runs that choose the correction (30 atoms, 16 k-points): 21 min on 16 vCPUs (AMD EPYC)."]}}